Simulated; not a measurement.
{"formula": "Tl2NiGeO6", "space_group": "C2/m", "property": "magnetic ordering temperature, exchange couplings and magnons", "method": {"name": "r²SCAN+U (U = 2.4 eV on Ni) fit to collinear orders' energies, with a classical Monte Carlo", "program": "The DFT code and UppASD 6.0.2", "known_error": "On oxides and fluorides with a U it was mostly too low, and came within a quarter of the measured ordering temperature for 7 of 9 in our first test but only 1 of 11 in a second, where it gave 0.1 to 2 times the measured one, and it was far too high for a ferromagnetic iodide."}, "notes": ["These values belong to the calculated collinear order, which may well not be the real one, and another order would have others.", "The couplings are from the energies of collinear orders, with the relaxed crystal held. 20 runs were made, in cells of up to 40 atoms. The k-meshes have 45 to 96 points.", "The Curie–Weiss temperature is much rougher than an ordering temperature, and can have the wrong sign where couplings compete.", "A coupling's neighbours are the number of such pairs that an atom of its first site has, on average.", "With the same couplings, quantum spins S would have mean-field and Curie–Weiss temperatures (S + 1)/S times as large as these classical ones.", "With a U the couplings and magnons may still be too strong. Classical spins order too low, which can hide that in the temperature.", "The values leave out spin–orbit coupling.", "The remaining notes are on the crystal's structure and ground state.", "In our tests on oxides of divalent Mn or Ni, the gap in r²SCAN with a U was mostly too narrow, by up to 1.8 eV.", "r²SCAN+U can choose the wrong magnetic order, or give one to a crystal that really has none."], "caution": "Some of these results are doubtful; see the notes after them.", "values": {"neel_temperature_K": null, "mean_field_temperature_K": null, "curie_weiss_temperature_K": -26, "model_keeps_the_order": null, "magnon_bandwidth_meV": null, "mean_spins_with_what_they_induce_μB": {"Ni": 2.0}, "chief_couplings": [{"pair": "Ni–Ni", "distance_Å": 5.28, "neighbours": 2, "spins": "opposed", "J_meV": -0.27}, {"pair": "Ni–Ni", "distance_Å": 5.43, "neighbours": 2, "spins": "opposed", "J_meV": -2.22}, {"pair": "Ni–Ni", "distance_Å": 5.43, "neighbours": 4, "spins": "half opposed", "J_meV": -0.45}, {"pair": "Ni–Ni", "distance_Å": 5.43, "neighbours": 4, "spins": "half opposed", "J_meV": 0.03}, {"pair": "Ni–Ni", "distance_Å": 7.57, "neighbours": 4, "spins": "parallel", "J_meV": 0.02}]}, "structure": {"cell": {"a": 9.405, "b": 5.431, "c": 5.279, "beta": 124}, "sites": [["Tl", "4i", 0.2495, 0, 0.727], ["Ni", "2a", 0, 0, 0], ["Ge", "2d", 0, 0.5, 0.5], ["O", "4i", 0.2659, 0, 0.1413], ["O", "8j", 0.0677, 0.2572, 0.3308]], "relaxed_in": "r²SCAN+U (U = 2.4 eV on Ni)", "starting_structure": "a calculated one from the Alexandria database"}, "ground_state": {"method": "r²SCAN+U", "program": "dft", "energy_above_hull_meV_per_atom": 53, "magnetic_order": "antiferromagnetic"}, "notes_on_the_results": {"notes": ["They are fitted to E = −Σ J e·e over pairs of unit vectors, so a positive J favours parallel spins. There are 7 couplings, out to 9.2 Å, which take in those of longer bonds. Of the couplings, 2 are too small to tell from none, and taken as none. The fit misses the energies by 0.02 meV per spin, where those energies span 5.9 meV per spin.", "All of one atom's couplings add up to: Ni +5.09 meV. In such a sum each counts as positive where it favours this order. In the model, parallel spins lie 5.8 meV per spin above this order, with the structure held.", "Cooled in UppASD, the model ends in a spiral or canted state, 0.04 meV per spin below this order. That gain is 1.5% of the cooled state's energy. In that state the Ni–Ni pairs at 5.43 Å that are opposed in this order have a mean cosine of −0.32, and the Ni–Ni pairs at 5.43 Å that are parallel in this order have a mean cosine of −0.01. The gain is under twice what the fit misses its own energies by, so it doesn't show which state is really lower.", "In a classical Monte Carlo (UppASD) the cooled state orders at 7.4 K, against 20 K in mean field. Since that state isn't the collinear order that was calculated, neither of its temperatures is given as a value. In one direction the order has next to no stiffness, so the Monte Carlo's figure depends much on the shape of the sample that was simulated, and isn't given as a value.", "The remaining notes are on the crystal's structure and ground state.", "The crystal's relaxation began in space group C2 with 10 atoms in the primitive cell, and ended within 0.03 Å of the higher symmetry of space group C2/m."]}, "run_times": {"this_property": ["r²SCAN+U single point, 20 runs (spin-polarised): from 10 s (20 atoms, 81 k-points) to 34 s (40 atoms, 48 k-points) on 16 vCPUs, summing to 6.7 min.", "UppASD, classical Heisenberg Monte Carlo temperature scan with the model's ground state (2 spins and 16 couplings per cell, supercells of some thousands of spins): 59 s on 16 vCPUs (AMD EPYC).", "Together these used 2.1 vCPU-hours."]}}